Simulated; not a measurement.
{"formula": "LaCeCu2Bi2Sb2", "space_group": "P4mm", "property": "Bader charges", "method": {"name": "r²SCAN+rVV10, with Bader's analysis of the density", "program": "our DFT code", "known_error": "In our tests on over 100 crystals, our DFT code's and VASP's mean charges of an element differed by 0.01 e in the median, and by about 0.3 e at most, in perchlorates, where our DFT code's match a calculation with all the electrons."}, "notes": ["A Bader charge is not an oxidation state: in a salt it's usually smaller, and in an alloy it also counts how the atoms share the space.", "Our own script averages the atoms' charges, and gives any maximum of the density on a bond between two like atoms of a non-metal or metalloid to those atoms.", "Electrons between the atoms, as in an electride, count as an atom's unless the density has a maximum there.", "The values leave out spin–orbit coupling.", "The remaining notes are on the crystal's structure and ground state.", "r²SCAN leaves the 4f electron of trivalent Ce at the Fermi level, which can make an insulator a metal. A partly filled 4f shell has several states in r²SCAN, and a calculation can end in one that is up to 0.1 eV per atom above the lowest.", "r²SCAN+rVV10 can give a metal moments that are too large, or that the real one lacks, and can choose the wrong order."], "caution": "The crystal's structure or ground state is in some doubt; see the notes after the results.", "values": {"mean_charges_e": {"La": 1.49, "Ce": 1.46, "Cu": -0.15, "Bi": -0.51, "Sb": -0.82}, "mean_basin_volumes_Å3": {"La": 23.0, "Ce": 21.9, "Cu": 15.1, "Bi": 33.3, "Sb": 30.0}}, "structure": {"cell": {"a": 4.478, "c": 10.058}, "sites": [["La", "1a", 0, 0, 0], ["Ce", "1b", 0.5, 0.5, 0.472], ["Cu", "2c", 0.5, 0, 0.2404], ["Bi", "2c", 0.5, 0, 0.7335], ["Sb", "1a", 0, 0, 0.3848], ["Sb", "1b", 0.5, 0.5, 0.0971]], "relaxed_in": "r²SCAN+rVV10", "starting_structure": "a calculated one from the Open Quantum Materials Database"}, "ground_state": {"method": "r²SCAN+rVV10", "program": "our DFT code", "energy_above_hull_meV_per_atom": 0, "magnetic_order": "antiferromagnetic", "kind_of_order_is_decided_in_this_method": false}, "notes_on_the_results": {"notes": ["The remaining notes are on the crystal's structure and ground state.", "The magnetic order is undecided, since the states that were compared may fill their orbitals differently."]}, "run_times": {"this_property": ["Our DFT code, r²SCAN+rVV10 single point with Bader charges (16 atoms, 216 k-points, spin-polarised): 3.6 min on 16 vCPUs (Intel Xeon)."]}}